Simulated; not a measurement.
{"formula": "Mg2HgZnS4", "space_group": "I-42m", "property": "point defect", "of": {"defect": "Li on Zn's site"}, "method": {"name": "r²SCAN supercell at one k-point, searched from several starting structures in PBEsol, corrected for its size, and set against HSE06's band edges", "program": "VASP 6.6.1, with our DFT code for the band edges and the permittivity, and pydefect 0.10.1 for the correction", "known_error": "Twenty-four acceptors' levels were 0.26 eV from measured ones on average, and mostly too deep; formation energies were 0.5 eV off for Schottky and Frenkel pairs, nearly all in halides, and a like calculation of neutral oxygen vacancies was 0.8 eV off."}, "notes": ["Charges from +1 to −1 were calculated, in a supercell of 48 atoms whose images lie 10.6 Å apart. There, at one mean-value k-point, away from Γ, VASP relaxed nine defect structures with PBEsol, and then, with r²SCAN, the best at each charge that the defect held. A relaxation stops, often at its first step in the second functional, once it is predicted to gain under 4 meV more in the first or 8 meV in the second, and that gain is counted. One that runs out of steps may have up to 50 meV left. The size correction (after Kumagai and Oba) uses a static permittivity of 9.2 to 9.3 by axis.", "This Li has no valence electron left to give once the defect's charge is −1, so at +1 the further holes are on the host's atoms. Only the nearest neighbours are listed, so longer bonds may be left out. HSE06 often makes so wide a gap too narrow, by a few tenths of an eV or, in the widest, by over 2 eV, so levels may lie further from one edge or both than is given, and one just inside the true gap may be missed. The edges' error also passes into the formation energies of charged states, and of those with a shallow or localised carrier.", "The remaining notes are on the crystal's structure and ground state.", "The gap in r²SCAN is typically 20 to 30% too narrow, by our tests."], "values": {"host_band_gap_eV": 2.79, "stable_charges": [1, -1], "transition_levels": [{"charges": "+1/-1", "above_valence_band_eV": 0.76, "below_conduction_band_eV": 2.03}], "formation_energy_with_fermi_level_at_valence_band_top_eV": {"+1": 0.27, "-1": 1.79}, "formation_energy_with_fermi_level_in_mid_gap_eV": 0.4, "growth_for_these_energies": {"favours_the_defect": "most", "chemical_potentials_from_elements_at_0_K_eV": {"Li": -2.27, "Zn": -1.96}, "in_equilibrium_with": ["the phases into which the crystal would decompose, in its place", "elemental S", "solid ZnS from the Materials Project", "solid Li₂S from the Materials Project"]}}, "structure": {"cell": {"a": 5.691, "c": 11.155}, "sites": [["Mg", "4d", 0, 0.5, 0.25], ["Hg", "2a", 0, 0, 0], ["Zn", "2b", 0, 0, 0.5], ["S", "8i", 0.2326, 0.2326, 0.374]], "relaxed_in": "r²SCAN", "starting_structure": "a calculated one from the Alexandria database"}, "ground_state": {"method": "r²SCAN", "program": "our DFT code", "energy_above_hull_meV_per_atom": 29, "magnetic_order": "none"}, "notes_on_the_results": {"notes": ["Aligned by the mean electrostatic potential, HSE06's valence-band top lies 0.43 eV below r²SCAN's, and its conduction-band bottom 0.18 eV above r²SCAN's, whose gap is 2.18 eV with the supercell's settings. These values leave out spin–orbit coupling, which hardly changes the ground state's gap. Unless it is said below, a deep level stays put while those edges move, so its depth changes by that edge's shift.", "The level (+1/−1) takes more than one electron at once (negative U), and there the charge 0 lies 0.22 eV higher with its hole self-trapped (and its self-interaction taken out).", "At a charge of −1, it has 4 S at 2.40 Å, where Zn had 4 S at 2.34 Å. At a charge of +1, it has 4 S at 2.29 to 2.41 Å, where Zn had 4 S at 2.34 Å, and lies 0.4 Å off the site, and 2 S atoms have moved 0.9 Å off their sites, and two S have formed a bond of 2.12 Å.", "These energies put the crystal 29 meV per atom above its competing phases of other formulas, which is within the functional's error, so it is taken as level with them, which narrows the chemical potentials' range or fixes them.", "The following capture's numbers are only for information, and aren't settled, since one of its two states is never stable. At a charge of 0 the defect can capture an electron from the conduction-band bottom, which frees 2.24 eV. The atoms then move, by 5.0 amu^½ Å in mass-weighted distance, and give 0.64 eV to phonons, so the emission peaks at 1.60 eV. Of that relaxation, 0.16 eV is the correction for the cell's size, mostly for the ions' polarisation beyond it. The motion and its forces are only those within the cell. By the forces that set off that motion, the phonons' mean energy is 28 meV, and so the Huang–Rhys factor is 23. That makes the band 0.31 eV wide at half its height in the cold, and 0.45 eV at 300 K. The two states' parabolas cross 0.99 eV up, which is the classical barrier to capture without light. Any error in HSE06's gap passes into these energies. This capture is at the level (0/−1), 0.55 eV above the valence-band top and 2.24 eV below the conduction-band bottom. That isn't among the levels above, since the state at a charge of 0 misses being stable by 0.22 eV where it comes nearest. In that state the hole traps itself. 62% of its orbital is on one S, with 6% on another S nearby. The first S's 2 bonds to Mg, of 2.40 Å, lengthen by 0.06 Å, its bond to Li, of 2.40 Å, lengthens by 0.50 Å, and its bond to Hg, of 2.50 Å, lengthens by 0.12 Å. The S moves 0.37 Å relative to those neighbours.", "With the Fermi level at the valence-band top, the formation energy is 1.25 eV at a charge of 0. By these runs that charge is never stable.", "With the Fermi level less than 1.00 eV below the conduction-band bottom its energy is below zero, so it would form until it had pushed the Fermi level back."]}, "run_times": {"this_property": ["Our DFT code, r²SCAN single point (8 atoms, 75 k-points): 4 s on 4 vCPUs (AMD EPYC).", "Our DFT code, HSE06 single point (8 atoms, 75 k-points): 25 s on 16 vCPUs (AMD EPYC).", "Our DFT code, r²SCAN single point with band energies (8 atoms, 5×5×5 k-mesh, bands at 4 k-points): 6 s on 4 vCPUs (AMD EPYC).", "Our DFT code, r²SCAN DFPT Γ-point phonons, permittivity and Born charges with their ground state (8 atoms, 75 k-points, further k-points of its own for the field's response): 23 s on 16 vCPUs (AMD EPYC).", "pydefect, finite-size charge corrections, 12 runs: 2 to 3 s each on 4 vCPUs, summing to 28 s.", "Its runs, timed or not, include those on the perfect crystal, and any on an element, but not those behind its hull of competing phases."]}}